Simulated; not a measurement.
{"formula": "Rb2Se5", "space_group": "P2_12_12_1", "property": "relaxed structure and formation energy", "method": {"name": "r²SCAN+rVV10", "program": "dft", "known_error": "On compounds with a large volume per atom in our tests, it missed measured formation enthalpies by 0.06 eV per atom and volumes by 1.7% on average. Its competing phases and elements may have used any of our builds. Put on one zero, their energies agreed within 0.13 meV per atom in nine of ten, but about one magnetic run in fifty ended in another state."}, "notes": ["A learned potential took the relaxation's first steps, and DFT finished it. No distortion of lower symmetry was looked for, except any that an order of spins or orbitals brings, so the crystal may be unstable against one.", "The hull is built from a list of measured and predicted phases of these elements, in the same method. Most of those were relaxed by a learned potential and then loosely by DFT, which in a few left the potential's cell as it was.", "A label such as Rb1 counts that element's sites, in the structure's order.", "The formation energy is relative to bcc Rb and trigonal Se."], "caution": "Some of these results are doubtful; see the notes after them.", "values": {"formation_energy_eV_per_atom": -0.71, "energy_above_hull_meV_per_atom": 0, "cohesive_energy_eV_per_atom": 2.88, "band_gap_eV": 1.08, "gap_is_direct": false, "least_direct_gap_eV": 1.11, "density_g_per_cm3": 4.29, "volume_Å3_per_atom": 31.29, "magnetic_order": "none", "dimensions_of_bonding": 3, "is_polar": false, "nearest_neighbours_Å": {"Se–Se": 2.34, "Rb–Se": 3.39}, "neighbours": {"Rb1": "10 Se at 3.39 to 3.67 Å [1 more Se at 4.11 Å]", "Rb2": "10 Se at 3.52 to 4.01 Å [1 more Se at 4.20 Å]", "Se1": "2 Se at 2.38 and 2.39 Å (104° apart) and 1 Rb at 3.66 Å", "Se2": "1 Se at 2.36 Å and 5 Rb at 3.39 to 3.67 Å", "Se3 and Se5": "2 Se at 2.34 to 2.39 Å (107 to 108° apart) and 4 Rb at 3.47 to 4.01 Å", "Se4": "1 Se at 2.34 Å and 6 Rb at 3.52 to 3.74 Å"}, "lowest_mixture_of_other_formulas": [{"formula": "RbSe3", "space_group": "P-1", "share_of_atoms": 0.762, "formation_energy_eV_per_atom": -0.613, "structure_is_by_analogy": true}, {"formula": "Rb2Se3", "space_group": "Cmc2_1", "share_of_atoms": 0.238, "formation_energy_eV_per_atom": -0.967, "structure_is_from": "the Materials Project"}], "energy_above_that_mixture_meV_per_atom": -13}, "measured": ["Measured at an unlisted temperature: a = 6.910 Å, b = 7.135 Å and c = 18.299 Å (Böttcher, Zeitschrift für Kristallographie 150, 65, 1979; COD 8103535). The relaxed volume is 2.9% smaller. In the measured cell, the relaxed fractional coordinates put every atom within 0.11 Å of its measured place.", "Measured: volume 32.22 Å³/atom (diffraction)."], "structure": {"cell": {"a": 6.813, "b": 7.134, "c": 18.022}, "sites": [["Rb", "4a", 0.0895, 0.2448, 0.1595], ["Rb", "4a", 0.1143, 0.4152, 0.5101], ["Se", "4a", 0.0371, 0.624, 0.7958], ["Se", "4a", 0.0742, 0.747, 0.163], ["Se", "4a", 0.0781, 0.361, 0.8752], ["Se", "4a", 0.0975, 0.9212, 0.5158], ["Se", "4a", 0.2476, 0.8587, 0.8473]], "relaxed_in": "r²SCAN+rVV10", "before_relaxation": {"source": "a measured one from the Crystallography Open Database", "space_group": "P2_12_12_1", "cell": {"a": 6.91, "b": 7.135, "c": 18.299}, "sites": [["Rb", "4a", 0.085, 0.2431, 0.1627], ["Rb", "4a", 0.1229, 0.4154, 0.5113], ["Se", "4a", 0.0374, 0.6242, 0.7969], ["Se", "4a", 0.0591, 0.7445, 0.162], ["Se", "4a", 0.0744, 0.363, 0.8746], ["Se", "4a", 0.0938, 0.9164, 0.5182], ["Se", "4a", 0.2402, 0.8573, 0.8485]]}}, "notes_on_the_results": {"notes": ["Another structure of this formula, one built by analogy with a form of Rb₂Te₅, in space group C2/m, lies 4 meV per atom above the crystal, which counts as a tie, and its volume is about 3% smaller.", "No moments survive from a start with parallel spins.", "The band gap is indirect, from Γ to a point near k = (0, 0.2, 0). At their nearest, the two edges' k-points lie 0.18 Å⁻¹ apart. The least direct gap lies at Γ. Here k is in the reciprocal axes of the conventional cell.", "At its size, the gap in r²SCAN+rVV10 is typically 20 to 40% too narrow, by our tests, and can be under half the real one."]}, "run_times": {"relaxation_and_ground_state": ["The learned potential PET-MAD, first guess at the structure, which DFT may not use (28 atoms): 15 s on 4 vCPUs (AMD EPYC).", "r²SCAN+rVV10 single point, 2 runs (28 atoms): 87 s (50 k-points) and 1.8 min (12 k-points, spin-polarised) on 4 vCPUs.", "r²SCAN+rVV10 relaxation (28 atoms, 12 k-points, 7 steps): 6.2 min on 4 vCPUs (AMD EPYC 7R43).", "r²SCAN+rVV10 single point with band energies (28 atoms, 12 k-points, bands at 34 k-points): 2.6 min on 4 vCPUs (Intel Xeon).", "r²SCAN+rVV10 single point with band energies, 2 runs (28 atoms, 12 k-points): 4 s (bands at 19 k-points) and 4 s (bands at 28 k-points) on one H100 GPU.", "Together these used 49 vCPU-minutes and 8 s of an H100."]}}